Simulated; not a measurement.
{"formula": "EuAgSeF", "space_group": "P4/nmm", "property": "a calculation that gave no result", "of": {"calculation": "the Boltzmann equation for a magnet"}, "method": {"name": "An attempt at harmonic phonons and their coupling to each spin's electrons by linear response in PBEsol, without spin–orbit coupling, and then at the Boltzmann equation", "program": "dft"}, "notes": ["The remaining notes are on the crystal's structure and ground state.", "r²SCAN can make the volume of a compound of divalent Eu 5% too small.", "r²SCAN can choose the wrong magnetic order in a metal."], "caution": "The crystal's structure or ground state is in some doubt; see the notes after the results.", "structure": {"origin_choice": 2, "cell": {"a": 4.114, "c": 9.318}, "sites": [["Ag", "2a", 0.75, 0.25, 0], ["Eu", "2c", 0.25, 0.25, 0.3475], ["Se", "2c", 0.25, 0.25, 0.7974], ["F", "2b", 0.75, 0.25, 0.5]], "relaxed_in": "r²SCAN", "starting_structure": "a measured one from the Crystallography Open Database"}, "ground_state": {"method": "r²SCAN", "program": "dft", "energy_above_hull_meV_per_atom": 16, "magnetic_order": "ferromagnetic", "kind_of_order_is_decided_in_this_method": false}, "notes_on_the_results": {"notes": ["The script that sets up and analyses its runs stopped with an error, which tells nothing about the crystal or the program.", "The remaining notes are on the crystal's structure and ground state.", "Going by its formulas, the lowest mixture of competing phases holds more trivalent Eu than the crystal does. r²SCAN binds that ion too weakly, and so puts the crystal too low against that mixture.", "The magnetic order is undecided, since the lowest states are too close to rank with confidence.", "r²SCAN puts europium's filled 4f states too high, which often closes a gap, and then makes its magnetic order unreliable. In that functional the crystal's electrons nearly fill whole bands, so the real one may well be a semiconductor."]}, "run_times": {"this_calculation": ["PBEsol single point, 2 runs (8 atoms, spin-polarised): 8 s (64 k-points) and 24 s (576 k-points) on 4 vCPUs (AMD EPYC).", "PBEsol relaxation (8 atoms, 256 k-points, spin-polarised, 6 steps): 25 s on 4 vCPUs (AMD EPYC).", "PBEsol DFPT electron–phonon coupling with its ground state and Boltzmann resistivity (8 atoms, 216 k-points, 8-point q-mesh, 4,096-point fine k- and q-mesh, spin-polarised): 19 min on 60 vCPUs (Intel Xeon).", "Together these used 19 vCPU-hours."]}}